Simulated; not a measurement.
{"formula": "P2S3", "space_group": "P2_1/c", "property": "Bader charges", "method": {"name": "r²SCAN+rVV10, with Bader's analysis of the density", "program": "our DFT code", "known_error": "In our tests on over 100 crystals, our DFT code's and VASP's mean charges of an element differed by 0.01 e in the median, and by about 0.3 e at most, in perchlorates, where our DFT code's match a calculation with all the electrons."}, "notes": ["A Bader charge is not an oxidation state: in a salt it's usually smaller, and in an alloy it also counts how the atoms share the space.", "Our own script averages the atoms' charges, and gives any maximum of the density on a bond between two like atoms of a non-metal or metalloid to those atoms.", "The remaining notes are on the crystal's structure and ground state.", "A crystal with this formula and space group has been made, but this one began from another, predicted structure, and needn't have the same arrangement of atoms.", "The gap in r²SCAN+rVV10 is typically 20 to 30% too narrow, by our tests."], "structure": {"cell": {"a": 4.373, "b": 9.608, "c": 11.587, "beta": 111.59}, "sites": [["P", "4e", 0.1093, 0.1834, 0.4851], ["P", "4e", 0.3926, 0.1978, 0.7704], ["S", "4e", 0.1519, 0.6313, 0.597], ["S", "4e", 0.2947, 0.1126, 0.3492], ["S", "4e", 0.5112, 0.2096, 0.1237]], "relaxed_in": "r²SCAN+rVV10", "starting_structure": "a calculated one from the Alexandria database"}, "values": {"mean_charges_e": {"P": 0.87, "S": -0.58}, "mean_basin_volumes_Å3": {"P": 17.9, "S": 25.8}}, "ground_state": {"method": "r²SCAN+rVV10", "program": "our DFT code", "energy_above_hull_meV_per_atom": 26, "magnetic_order": "none"}, "notes_on_the_results": {"notes": ["The remaining notes are on the crystal's structure and ground state.", "Another structure of this formula, one from the Materials Project in space group P2_1/c too, made of separate P₄S₆ molecules, lies 16 meV per atom below the crystal."]}, "run_times": {"this_property": ["Our DFT code, r²SCAN+rVV10 single point with Bader charges (20 atoms, 84 k-points): 20 s on 16 vCPUs (AMD EPYC)."]}}